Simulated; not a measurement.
{"formula": "Ni3Pt13", "space_group": "Amm2", "property": "Bader charges", "method": {"name": "r²SCAN, with Bader's analysis of the density", "program": "our DFT code", "known_error": "In our tests on over 100 crystals, our DFT code's and VASP's mean charges of an element differed by 0.01 e in the median, and by about 0.3 e at most, in perchlorates, where our DFT code's match a calculation with all the electrons."}, "notes": ["Sites are numbered by element in the order of the structure's list, and are given only where an element's atoms differ by 0.05 e or more.", "A Bader charge is not an oxidation state: in a salt it's usually smaller, and in an alloy it also counts how the atoms share the space.", "Our own script averages the atoms' charges, and gives any maximum of the density on a bond between two like atoms of a non-metal or metalloid to those atoms.", "Electrons between the atoms, as in an electride, count as an atom's unless the density has a maximum there.", "The values leave out spin–orbit coupling.", "The remaining notes are on the crystal's structure and ground state.", "r²SCAN can give a metal moments that are too large, or that the real one lacks, and can choose the wrong order."], "values": {"mean_charges_e": {"Ni": 0.55, "Pt": -0.13}, "charges_of_unlike_sites_e": {"Ni1": 0.51, "Ni2": 0.57, "Pt1": -0.11, "Pt2": -0.11, "Pt3": -0.11, "Pt4": -0.05, "Pt5": -0.19, "Pt6": -0.12, "Pt7": -0.15}, "mean_basin_volumes_Å3": {"Ni": 10.1, "Pt": 15.7}}, "structure": {"cell": {"a": 7.758, "b": 7.778, "c": 7.756}, "sites": [["Ni", "2a", 0, 0, 0], ["Ni", "4c", 0.2497, 0, 0.2507], ["Pt", "2a", 0, 0, 0.4912], ["Pt", "2b", 0.5, 0, 0.0093], ["Pt", "2b", 0.5, 0, 0.4981], ["Pt", "4c", 0.2445, 0, 0.752], ["Pt", "4d", 0, 0.242, 0.246], ["Pt", "4e", 0.5, 0.248, 0.2526], ["Pt", "8f", 0.2455, 0.2457, 0.001]], "relaxed_in": "r²SCAN", "starting_structure": "a calculated one from the Alexandria database"}, "ground_state": {"method": "r²SCAN", "program": "our DFT code", "energy_above_hull_meV_per_atom": 23, "magnetic_order": "ferromagnetic"}, "run_times": {"this_property": ["Our DFT code, r²SCAN single point with Bader charges (16 atoms, 480 k-points, spin-polarised): 3.5 min on 16 vCPUs (AMD EPYC)."]}}